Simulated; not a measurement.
{"formula": "BaSrAuZn", "space_group": "F-43m", "property": "Bader charges", "method": {"name": "r²SCAN, with Bader's analysis of the density", "program": "our DFT code", "known_error": "In our tests on over 100 crystals, our DFT code's and VASP's mean charges of an element differed by 0.01 e in the median, and by about 0.3 e at most, in perchlorates, where our DFT code's match a calculation with all the electrons."}, "notes": ["A Bader charge is not an oxidation state: in a salt it's usually smaller, and in an alloy it also counts how the atoms share the space.", "Our own script averages the atoms' charges, and gives any maximum of the density on a bond between two like atoms of a non-metal or metalloid to those atoms.", "Electrons between the atoms, as in an electride, count as an atom's unless the density has a maximum there.", "The values leave out spin–orbit coupling."], "structure": {"cell": {"a": 7.878}, "sites": [["Ba", "4a", 0, 0, 0], ["Sr", "4b", 0.5, 0.5, 0.5], ["Au", "4c", 0.25, 0.25, 0.25], ["Zn", "4d", 0.75, 0.75, 0.75]], "relaxed_in": "r²SCAN", "starting_structure": "a calculated one from the Alexandria database"}, "values": {"mean_charges_e": {"Ba": 1.11, "Sr": 1.31, "Au": -1.5, "Zn": -0.91}, "mean_basin_volumes_Å3": {"Ba": 28.3, "Sr": 21.7, "Au": 39.4, "Zn": 32.9}}, "ground_state": {"method": "r²SCAN", "program": "our DFT code", "energy_above_hull_meV_per_atom": 88, "magnetic_order": "none"}, "run_times": {"this_property": ["Our DFT code, r²SCAN single point with Bader charges (4 atoms, 12×12×12 k-mesh): 22 s on 4 vCPUs (Intel Xeon)."]}}